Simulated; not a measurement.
{"material": "amorphous Ga₀.₈Ti₀.₂O₁.₆ on GaN", "family": "amorphous insulators on GaN and silicon carbide", "design": {"channel": "GaN", "host": "Ga", "guest": "Ti", "share": 0.2, "nitrogen": 0}, "what": "one cell of amorphous Ga₀.₈Ti₀.₂O₁.₆", "formula": "Ga36Ti9O72", "method": "Quenched from the melt with the learned potential PET-MAD, which also gave the vibrations, and relaxed with its cell in r²SCAN (our DFT code). The gap with vibrations is from one snapshot, so its difference from the gap at rest is noisy. A gap is at Γ. It passes over one filled level for every 20 anions, and up to as many empty ones that are spread over fewer than ten atoms. The optical permittivity is from r²SCAN in VASP.", "check_against_measurements": {"summary": "Barriers for holes were compared with 18 photoemission values from three groups, mostly of simple oxides on GaN. A change of insulator within one group's values was 0.63 eV off, against 1.03 eV for predicting no change, but among the metal oxides alone it was hardly better than predicting no change. Barriers for electrons failed the same check (1.6 eV off, no better than no change), and oxynitrides, the interface's own dipole and the other properties are unchecked.", "properties": {"barrier for holes": {"bar": "missed, with an error in a change of 0.63 eV, where 0.5 was allowed and predicting no change gives 1.03", "least_change_taken_as_resolved": "0.65 eV"}}, "failed": {"barrier for electrons": "an error in a change of 1.63 eV, against a bar of 0.50 and 1.60 for predicting no change"}}, "known_limit": "Against 12 measured cases on GaN and SiC, ten of this method's conduction edges were within about 0.8 eV, as often high as low. MgO's was about 3 eV too low, and that of an oxide of Al and Ti 1.5 eV too high. So a change in the barrier for electrons between insulators was no better than predicting none.", "caveats": ["By our own rule, a cell is partly crystallised if its cations' strongest Bragg peak is over half a perfect crystal's. Glassy ones have 0.15 to 0.4 of it, and some lie between.", "The hybrid's gaps of these glasses can miss those of real films by about 2 eV either way. Silica's is 9.9 eV against a measured 8.9 (Afanas'ev and Stesmans, 2000), and MgO's barriers on GaN are 2.3 eV for holes and 0.1 for electrons, against a measured 1.2 and 2.8 (Supardan and colleagues, 2019)."], "quench_ps": 15.3, "partly_crystallised": false, "density_g_cm3": 4.634, "optical_permittivity_zz": 3.729, "gap_ev": {"r2scan": 3.062, "hse06": 4.216, "dielectric_dependent_pbe0": 5.144, "dielectric_dependent_pbe0_with_vibrations": 4.776}, "cations": {"Ga": {"anions_around": 4.444, "median_bond_angstrom": 1.885}, "Ti": {"anions_around": 5.444, "median_bond_angstrom": 1.936}}, "largest_force_left_ev_angstrom": 0.05, "structure_from_learned_potential": {"lattice_angstrom": [[11.354, 0.0, 0.0], [0.0, 11.354, 0.0], [0.0, 0.0, 11.354]], "sites_fractional": [["O", 0.4736, 0.2686, 0.8697], ["Ga", 0.3951, 0.2167, 0.2981], ["O", 0.5399, 0.752, 0.7151], ["O", 0.3472, 0.0928, 0.2035], ["Ga", 0.5688, 0.8071, 0.075], ["O", 0.7945, 0.8847, 0.833], ["Ga", 0.3226, 0.2049, 0.8569], ["O", 0.6025, 0.7937, 0.916], ["O", 0.2818, 0.1139, 0.4434], ["Ga", 0.655, 0.3118, 0.1969], ["O", 0.2766, 0.8459, 0.8787], ["O", 0.2371, 0.7013, 0.6333], ["O", 0.9147, 0.7921, 0.6321], ["O", 0.1162, 0.3311, 0.4975], ["O", 0.3554, 0.0866, 0.9641], ["O", 0.2039, 0.3097, 0.8976], ["O", 0.0216, 0.693, 0.202], ["O", 0.7622, 0.5711, 0.99], ["Ga", 0.8604, 0.6561, 0.5438], ["Ga", 0.0641, 0.2191, 0.9248], ["O", 0.8112, 0.5248, 0.2424], ["O", 0.6648, 0.9134, 0.3366], ["O", 0.7264, 0.6337, 0.637], ["O", 0.9693, 0.4724, 0.0333], ["O", 0.4469, 0.0014, 0.5417], ["Ga", 0.8513, 0.9442, 0.6063], ["Ti", 0.8409, 0.444, 0.9397], ["O", 0.5399, 0.0102, 0.793], ["Ga", 0.6558, 0.7468, 0.3491], ["Ga", 0.2334, 0.9779, 0.9615], ["O", 0.0332, 0.6573, 0.4978], ["Ga", 0.9842, 0.4026, 0.4286], ["O", 0.6209, 0.1219, 0.9883], ["Ga", 0.478, 0.0901, 0.0827], ["Ga", 0.5426, 0.4037, 0.9524], ["O", 0.8688, 0.0775, 0.0266], ["O", 0.191, 0.908, 0.1061], ["Ga", 0.3235, 0.9339, 0.2136], ["O", 0.5846, 0.5194, 0.8261], ["Ti", 0.51, 0.6646, 0.8504], ["O", 0.7985, 0.2822, 0.118], ["O", 0.3005, 0.8629, 0.3508], ["O", 0.6607, 0.4059, 0.5691], ["Ga", 0.5757, 0.6714, 0.5663], ["O", 0.66, 0.1224, 0.4673], ["Ga", 0.6009, 0.9618, 0.4879], ["O", 0.9473, 0.9021, 0.2468], ["Ga", 0.1613, 0.2101, 0.3894], ["O", 0.469, 0.5541, 0.5912], ["Ga", 0.0422, 0.8373, 0.1219], ["Ga", 0.3377, 0.5841, 0.0653], ["O", 0.9213, 0.2835, 0.3381], ["O", 0.1999, 0.9294, 0.6152], ["O", 0.0745, 0.1024, 0.5331], ["O", 0.5519, 0.7979, 0.4718], ["Ga", 0.9653, 0.5342, 0.1811], ["Ga", 0.3964, 0.1579, 0.5655], ["O", 0.6962, 0.3457, 0.9319], ["O", 0.2036, 0.6007, 0.9445], ["O", 0.075, 0.7472, 0.7668], ["O", 0.0483, 0.2229, 0.0875], ["O", 0.6821, 0.3293, 0.3559], ["Ga", 0.8142, 0.1713, 0.4305], ["Ti", 0.5846, 0.1559, 0.7975], ["O", 0.4544, 0.6809, 0.0136], ["O", 0.0616, 0.4744, 0.3006], ["O", 0.3852, 0.4511, 0.9784], ["Ti", 0.2299, 0.7133, 0.8199], ["O", 0.4635, 0.9238, 0.1184], ["O", 0.2857, 0.5772, 0.2087], ["Ga", 0.6937, 0.5674, 0.1377], ["Ga", 0.9787, 0.7525, 0.35], ["Ga", 0.6007, 0.2696, 0.5082], ["O", 0.2752, 0.1842, 0.6865], ["O", 0.5286, 0.2104, 0.6531], ["O", 0.9687, 0.8495, 0.9775], ["O", 0.8256, 0.7387, 0.4036], ["O", 0.237, 0.4433, 0.7056], ["O", 0.2664, 0.5197, 0.4603], ["Ga", 0.8205, 0.9285, 0.9861], ["Ga", 0.8733, 0.2689, 0.7235], ["Ga", 0.7265, 0.4722, 0.4172], ["Ti", 0.9363, 0.201, 0.193], ["O", 0.972, 0.9854, 0.7168], ["O", 0.6303, 0.5976, 0.4136], ["O", 0.1389, 0.0753, 0.8708], ["Ti", 0.0958, 0.7728, 0.5898], ["O", 0.6948, 0.9293, 0.6232], ["O", 0.0699, 0.1149, 0.2935], ["O", 0.6227, 0.7027, 0.1915], ["O", 0.871, 0.4975, 0.4897], ["O", 0.449, 0.264, 0.4456], ["O", 0.8585, 0.2555, 0.5644], ["O", 0.0441, 0.231, 0.7302], ["Ga", 0.1599, 0.3111, 0.653], ["Ga", 0.0184, 0.0036, 0.395], ["Ga", 0.6334, 0.8781, 0.7718], ["Ga", 0.9498, 0.8392, 0.806], ["O", 0.0714, 0.8587, 0.4393], ["O", 0.816, 0.1078, 0.2659], ["O", 0.8728, 0.0131, 0.4641], ["O", 0.9111, 0.2746, 0.8983], ["O", 0.7224, 0.8933, 0.104], ["O", 0.7489, 0.1661, 0.7909], ["O", 0.8391, 0.4376, 0.7658], ["Ga", 0.2623, 0.4626, 0.8705], ["Ga", 0.2285, 0.4732, 0.311], ["O", 0.5887, 0.442, 0.1179], ["O", 0.5239, 0.2157, 0.1882], ["Ga", 0.7844, 0.9547, 0.2422], ["Ti", 0.7674, 0.1923, 0.9702], ["Ga", 0.3033, 0.9485, 0.4825], ["Ga", 0.6959, 0.4866, 0.7033], ["Ti", 0.1123, 0.061, 0.6764], ["Ti", 0.3166, 0.5573, 0.5996], ["O", 0.3619, 0.6154, 0.793], ["O", 0.2577, 0.3105, 0.2954]]}, "structure_after_r2scan": {"lattice_angstrom": [[11.362, -0.028, -0.057], [-0.028, 11.631, -0.184], [-0.057, -0.184, 11.101]], "sites_fractional": [["O", 0.4747, 0.2656, 0.8759], ["Ga", 0.3969, 0.2236, 0.2909], ["O", 0.5422, 0.7499, 0.7144], ["O", 0.3532, 0.0926, 0.205], ["Ga", 0.5746, 0.8117, 0.0779], ["O", 0.7939, 0.8915, 0.8336], ["Ga", 0.3236, 0.2066, 0.8613], ["O", 0.6048, 0.7931, 0.9163], ["O", 0.2755, 0.1121, 0.4469], ["Ga", 0.6529, 0.3183, 0.1928], ["O", 0.2739, 0.8468, 0.8803], ["O", 0.2341, 0.7005, 0.6324], ["O", 0.9117, 0.7924, 0.6328], ["O", 0.112, 0.3244, 0.4963], ["O", 0.356, 0.0858, 0.9612], ["O", 0.2058, 0.3093, 0.9069], ["O", 0.0243, 0.6936, 0.1983], ["O", 0.7644, 0.5688, 0.9863], ["Ga", 0.8606, 0.6547, 0.5418], ["Ga", 0.0642, 0.2224, 0.9259], ["O", 0.8162, 0.5256, 0.2384], ["O", 0.6634, 0.9099, 0.3384], ["O", 0.7277, 0.6303, 0.6373], ["O", 0.9754, 0.4724, 0.0265], ["O", 0.4453, 0.0035, 0.5378], ["Ga", 0.8498, 0.9409, 0.6058], ["Ti", 0.8419, 0.4425, 0.9379], ["O", 0.5401, 0.0084, 0.7912], ["Ga", 0.6583, 0.7456, 0.3514], ["Ga", 0.2319, 0.9808, 0.9607], ["O", 0.0306, 0.6623, 0.4931], ["Ga", 0.9836, 0.4009, 0.4256], ["O", 0.6243, 0.121, 0.9877], ["Ga", 0.4811, 0.0903, 0.0794], ["Ga", 0.5434, 0.4045, 0.9487], ["O", 0.8741, 0.0843, 0.0293], ["O", 0.1914, 0.9121, 0.1068], ["Ga", 0.3287, 0.9377, 0.2122], ["O", 0.5831, 0.5198, 0.8259], ["Ti", 0.5106, 0.6649, 0.8502], ["O", 0.7968, 0.28, 0.1206], ["O", 0.3005, 0.8662, 0.347], ["O", 0.6552, 0.4062, 0.5714], ["Ga", 0.5737, 0.6685, 0.5636], ["O", 0.6577, 0.1207, 0.466], ["Ga", 0.597, 0.96, 0.488], ["O", 0.9475, 0.8994, 0.2482], ["Ga", 0.1615, 0.2072, 0.3842], ["O", 0.4639, 0.5558, 0.5833], ["Ga", 0.0456, 0.8364, 0.123], ["Ga", 0.3437, 0.5876, 0.0673], ["O", 0.9208, 0.28, 0.3371], ["O", 0.2003, 0.9303, 0.6203], ["O", 0.0707, 0.0988, 0.5362], ["O", 0.5518, 0.7942, 0.4723], ["Ga", 0.9684, 0.5354, 0.1782], ["Ga", 0.3962, 0.1577, 0.5634], ["O", 0.6965, 0.3443, 0.9312], ["O", 0.206, 0.6021, 0.9468], ["O", 0.0742, 0.7479, 0.768], ["O", 0.0482, 0.2309, 0.0912], ["O", 0.6782, 0.3302, 0.3555], ["Ga", 0.8129, 0.1641, 0.4309], ["Ti", 0.5841, 0.1518, 0.7984], ["O", 0.4546, 0.687, 0.0158], ["O", 0.0611, 0.4716, 0.298], ["O", 0.3882, 0.4581, 0.9731], ["Ti", 0.2294, 0.7133, 0.8225], ["O", 0.4685, 0.9277, 0.1167], ["O", 0.291, 0.5674, 0.2113], ["Ga", 0.6972, 0.5696, 0.137], ["Ga", 0.978, 0.7539, 0.3492], ["Ga", 0.6021, 0.2669, 0.5082], ["O", 0.2769, 0.1869, 0.6897], ["O", 0.5294, 0.2091, 0.6538], ["O", 0.9692, 0.855, 0.9782], ["O", 0.8251, 0.7386, 0.403], ["O", 0.2332, 0.4419, 0.7093], ["O", 0.2555, 0.512, 0.4644], ["Ga", 0.8249, 0.9375, 0.9897], ["Ga", 0.8727, 0.2665, 0.7243], ["Ga", 0.7221, 0.4692, 0.4246], ["Ti", 0.9357, 0.1957, 0.1919], ["O", 0.9734, 0.9822, 0.7182], ["O", 0.6337, 0.5962, 0.4106], ["O", 0.138, 0.0786, 0.8733], ["Ti", 0.0966, 0.7751, 0.591], ["O", 0.6935, 0.9293, 0.6226], ["O", 0.0666, 0.1095, 0.2911], ["O", 0.6299, 0.7057, 0.1887], ["O", 0.8721, 0.4961, 0.4907], ["O", 0.4487, 0.2612, 0.4449], ["O", 0.8532, 0.2553, 0.5633], ["O", 0.0454, 0.2307, 0.7334], ["Ga", 0.161, 0.307, 0.6532], ["Ga", 0.02, 0.0018, 0.3966], ["Ga", 0.6326, 0.8777, 0.7728], ["Ga", 0.9474, 0.8391, 0.8054], ["O", 0.0726, 0.86, 0.4406], ["O", 0.8128, 0.105, 0.2661], ["O", 0.8712, 0.0087, 0.4626], ["O", 0.9095, 0.2744, 0.8991], ["O", 0.725, 0.8986, 0.1047], ["O", 0.7476, 0.1646, 0.7886], ["O", 0.8408, 0.4349, 0.7641], ["Ga", 0.2543, 0.4593, 0.877], ["Ga", 0.2264, 0.4668, 0.3081], ["O", 0.59, 0.4473, 0.1176], ["O", 0.5197, 0.2262, 0.1775], ["Ga", 0.7859, 0.9533, 0.2508], ["Ti", 0.7687, 0.1939, 0.971], ["Ga", 0.2983, 0.9513, 0.4836], ["Ga", 0.6982, 0.4895, 0.7061], ["Ti", 0.1109, 0.0594, 0.6809], ["Ti", 0.313, 0.5563, 0.6037], ["O", 0.3623, 0.6216, 0.7894], ["O", 0.256, 0.3072, 0.2921]]}, "run_times": ["r²SCAN and HSE06 on the channel's crystal in our DFT code (4 atoms): 11 s on 16 vCPUs (Intel Xeon).", "melt, quench and vibrations of the glass with PET-MAD, 6 runs (117 atoms): 940 to 2,335 s each on 4 vCPUs (AMD EPYC, Intel Xeon).", "r²SCAN relaxation of the glass in our DFT code, 6 runs (117 atoms): 275 to 607 s each on 16 vCPUs (Intel Xeon).", "levels of the glass in our DFT code, once with HSE06 and twice with dielectric-dependent PBE0, 6 runs (117 atoms): 354 to 518 s each on 16 vCPUs (AMD EPYC, Intel Xeon).", "melt and quench of the insulator on the channel with PET-MAD, 10 runs (307 atoms): 1,610 to 1,977 s each on 16 vCPUs (AMD EPYC).", "r²SCAN relaxation of the stack in our DFT code, 10 runs (397 atoms): 468 to 921 s each on 16 vCPUs (AMD EPYC, Intel Xeon)."]}